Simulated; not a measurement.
{"formula": "Bi4SnS7", "space_group": "P2_1/m", "property": "Mössbauer parameters", "of": {"nucleus": "119Sn"}, "method": {"name": "r²SCAN+rVV10", "program": "dft", "known_error": "In our tests its isomer shifts missed 27 measured ones by 0.12 mm/s on average, and its splittings were typically a quarter off, and too large for tin(II)."}, "notes": ["The parameters are for atoms at rest. Velocities are for the γ ray of 23.87 keV. The splitting has the sign of eQVzz, for the excited level's tabulated quadrupole moment Q of −132 mb (Stone, IAEA, INDC(NDS)-0833, 2021).", "The isomer shift is against CaSnO₃ or SnO₂, from the density at the nucleus by a straight line that is fitted to the measured shifts of 27 sites. How well it ranks similar crystals hasn't been tested.", "Spin–orbit coupling is left out, which can move the gradients at and beside Bi and Sn. In our tests it moved some heavy elements' by next to nothing, and Bi's in Bi₂Se₃ by over half.", "The remaining notes are on the crystal's structure and ground state.", "The ground state's two gaps alone don't show whether spin–orbit coupling has inverted the bands.", "Without spin–orbit coupling, the gap in r²SCAN+rVV10 of a compound of Pb, Bi or Po can be far wider than the real one, as it is in PbTe and Bi₂Te₃.", "With spin–orbit coupling a gap in r²SCAN+rVV10 is usually too narrow, unless the bands are inverted, so it needn't be nearer the real one than the gap without."], "structure": {"cell": {"a": 11.091, "b": 4.001, "c": 14.211, "beta": 104.75}, "sites": [["Bi", "2e", 0.0599, 0.25, 0.1145], ["Bi", "2e", 0.3306, 0.25, 0.5128], ["Bi", "2e", 0.3381, 0.25, 0.9486], ["Bi", "2e", 0.921, 0.25, 0.3683], ["Sn", "2e", 0.6111, 0.25, 0.7754], ["S", "2e", 0.0547, 0.25, 0.8218], ["S", "2e", 0.2396, 0.25, 0.2657], ["S", "2e", 0.252, 0.25, 0.6781], ["S", "2e", 0.5255, 0.25, 0.3992], ["S", "2e", 0.5179, 0.25, 0.1122], ["S", "2e", 0.7676, 0.25, 0.9565], ["S", "2e", 0.8853, 0.25, 0.5415]], "relaxed_in": "r²SCAN+rVV10", "starting_structure": "a guess, made by putting other elements into another crystal's structure, and relaxing or resizing it with learned potentials"}, "values": {"sites": {"Sn": {"isomer_shift_mm_per_s": 3.71, "quadrupole_splitting_mm_per_s": 0.68, "Vzz_1e21_V_per_m2": -8.0, "asymmetry": 0.35, "Vzz_axis": "at 41° to its shortest bond (to S)"}}}, "ground_state": {"method": "r²SCAN+rVV10", "program": "dft", "energy_above_hull_meV_per_atom": 26, "magnetic_order": "none"}, "notes_on_the_results": {"notes": ["By Löwdin's projections, Sn's valence shell holds 1.88 s and 1.64 p electrons, of which the p orbital along the axis of Vzz holds 0.61 electrons, and the two across it 0.52 each on average. These counts move charge from anions to cations, so they compare only between sites with like neighbours, and to about 0.03 electron. In our tests an imbalance of under 0.2 electron followed the gradient poorly. In a few test crystals an s electron was worth about +3.6 mm/s of shift, and a p electron −0.4."]}, "run_times": {"this_property": ["r²SCAN+rVV10 single point with electric field gradients (24 atoms, 72 k-points): 16 s on 16 vCPUs (AMD EPYC).", "r²SCAN+rVV10 single point (24 atoms, 72 k-points): 23 s on 16 vCPUs (AMD EPYC).", "Together these used 10 vCPU-minutes."]}}